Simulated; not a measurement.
{"series": "On surfaces of Al₂O₃ that end in a halide, a metal atom takes 1 C₂H₅ in exchange for the surface's halide", "what_changes": "the face or the site", "about": "These values are gathered from the members' own records, and the series may have further members that aren't given here. A pair of members is compared in the methods that have both. The methods disagree on it if two put it in opposite orders, each by more than any stated margin, and it's otherwise too close to tell if one is within that margin. Signs are counted likewise. A percentage is null where the mean size is within the margin. Agreement between methods doesn't show that they're right.", "quantities": [{"quantity": "the energy to take up the last ligand from its acid, in eV", "methods_and_checks": ["A model of a step in thermal atomic layer etching. Materials and reagents are varied systematically, so this pair needn't be a known or workable etch. Each value is the energy of its equation's right side less the left, so a large positive one is a very unfavourable step. What isn't in square brackets is a gas. Each gas is the one written molecule, though some would condense or form dimers, as those of Al and Ga do strongly. Plane-wave PAW DFT, with no zero-point terms. Learned potentials proposed the structures, r²SCAN+rVV10 converged them, and any other method is a single point on those. RPBE has no dispersion term, so can put a state that dispersion binds, as it does a large adsorbed molecule, far too high. This sort missed our check against the temperatures at which chlorosilanes and TiCl₄ begin to etch fluoride powders, which tests only an order. Over 17 cases, the energy of an atom's whole removal from one flat face in r²SCAN+rVV10 put 28 of 38 like pairs (74%) in the measured order, where the mark was 75% and chance gives 50%. Those cases rest on seven slabs, and no other ligand or sort of surface was tested. With two or more ligands on the atom, one search alone can miss a far lower form. "], "members": [{"member": "amorphous Al₂O₃ with 7.2 F per nm²", "note": "[surface] + C₂H₆ → [Al with 1 C₂H₅] + HF. With 1 C₂H₅, the Al atom has moved 2.9 Å from its site. The whole face can rebuild to a lower form. Its own record lists a doubt.", "r²SCAN+rVV10": 1.86, "HSE06-D3(BJ)": 1.71, "rev-vdW-DF2": 1.57, "RPBE": 1.54, "ωB97M-V": 1.65}, {"member": "fluorinated α-Al₂O₃(0001), with 10.2 F per nm²", "note": "[surface] + C₂H₆ → [Al with 1 C₂H₅] + HF. It starts from a rebuilt surface, 0.97 eV below the prepared one in r²SCAN+rVV10, in which the Al atom has moved 5.5 Å and has 3 F and 3 O as neighbours. With 1 C₂H₅, 1 of the surface's own F has gone to a new site, and that state's energy includes this, on which the methods can differ much. By a learned potential, the surface with 1 C₂H₅ on its Al atom and 1 F fewer is metastable by about 0.2 eV. Its own record lists a doubt.", "r²SCAN+rVV10": 2.21, "HSE06-D3(BJ)": 1.92, "rev-vdW-DF2": 1.97, "RPBE": 1.99, "ωB97M-V": 2.1}, {"member": "fluorinated α-Al₂O₃(0001), with 15.3 F per nm²", "note": "[surface] + C₂H₆ → [Al with 1 C₂H₅] + HF. Its own record lists a doubt.", "r²SCAN+rVV10": 3.27, "HSE06-D3(BJ)": 3.04, "rev-vdW-DF2": 3.11, "RPBE": 3.45, "ωB97M-V": 3.15}], "agreement": {"margin": 0.03, "all methods but RPBE": {"on_each_member's_sign": {"agree": 3, "disagree": 0}, "on_each_pair's_order": {"agree": 3, "disagree": 0}}, "all methods": {"on_each_member's_sign": {"agree": 3, "disagree": 0}, "on_each_pair's_order": {"agree": 3, "disagree": 0}}, "HSE06-D3(BJ) against r²SCAN+rVV10": {"on_each_member's_sign": {"agree": 3, "disagree": 0}, "on_each_pair's_order": {"agree": 3, "disagree": 0}, "mean_difference": -0.223, "mean_absolute_difference_as_percent_of_the_mean_size": 9.1, "mean_absolute_difference_in_changes_between_members_as_percent_of_their_mean_size": 9.9}, "rev-vdW-DF2 against r²SCAN+rVV10": {"on_each_member's_sign": {"agree": 3, "disagree": 0}, "on_each_pair's_order": {"agree": 3, "disagree": 0}, "mean_difference": -0.23, "mean_absolute_difference_as_percent_of_the_mean_size": 9.4, "mean_absolute_difference_in_changes_between_members_as_percent_of_their_mean_size": 9.2}, "ωB97M-V against r²SCAN+rVV10": {"on_each_member's_sign": {"agree": 3, "disagree": 0}, "on_each_pair's_order": {"agree": 3, "disagree": 0}, "mean_difference": -0.147, "mean_absolute_difference_as_percent_of_the_mean_size": 6.0, "mean_absolute_difference_in_changes_between_members_as_percent_of_their_mean_size": 7.1}, "RPBE against r²SCAN+rVV10": {"on_each_member's_sign": {"agree": 3, "disagree": 0}, "on_each_pair's_order": {"agree": 3, "disagree": 0}, "mean_difference": -0.12, "mean_absolute_difference_as_percent_of_the_mean_size": 9.8, "mean_absolute_difference_in_changes_between_members_as_percent_of_their_mean_size": 35.5}}}, {"quantity": "the energy for the atom to leave with its ligands, in eV", "methods_and_checks": ["A model of a step in thermal atomic layer etching. Materials and reagents are varied systematically, so this pair needn't be a known or workable etch. Each value is the energy of its equation's right side less the left, so a large positive one is a very unfavourable step. What isn't in square brackets is a gas. Each gas is the one written molecule, though some would condense or form dimers, as those of Al and Ga do strongly. Plane-wave PAW DFT, with no zero-point terms. Learned potentials proposed the structures, r²SCAN+rVV10 converged them, and any other method is a single point on those. RPBE has no dispersion term, so can put a state that dispersion binds, as it does a large adsorbed molecule, far too high. This sort missed our check against the temperatures at which chlorosilanes and TiCl₄ begin to etch fluoride powders, which tests only an order. Over 17 cases, the energy of an atom's whole removal from one flat face in r²SCAN+rVV10 put 28 of 38 like pairs (74%) in the measured order, where the mark was 75% and chance gives 50%. Those cases rest on seven slabs, and no other ligand or sort of surface was tested. With two or more ligands on the atom, one search alone can miss a far lower form. "], "members": [{"member": "amorphous Al₂O₃ with 7.2 F per nm²", "note": "[Al with 1 C₂H₅] → [vacancy] + AlF₂(C₂H₅). With 1 C₂H₅, the Al atom has moved 2.9 Å from its site. The whole face can rebuild to a lower form. Its own record lists a doubt.", "r²SCAN+rVV10": 3.34, "HSE06-D3(BJ)": 3.23, "rev-vdW-DF2": 2.95, "RPBE": 1.95, "ωB97M-V": 3.31}, {"member": "fluorinated α-Al₂O₃(0001), with 10.2 F per nm²", "note": "[Al with 1 C₂H₅] → [vacancy] + AlF₂(C₂H₅). It starts from a rebuilt surface, 0.97 eV below the prepared one in r²SCAN+rVV10, in which the Al atom has moved 5.5 Å and has 3 F and 3 O as neighbours. With 1 C₂H₅, 1 of the surface's own F has gone to a new site, and that state's energy includes this, on which the methods can differ much. By a learned potential, the surface with 1 C₂H₅ on its Al atom and 1 F fewer is metastable by about 0.2 eV. Its own record lists a doubt.", "r²SCAN+rVV10": 4.12, "HSE06-D3(BJ)": 4.1, "rev-vdW-DF2": 3.68, "RPBE": 2.62, "ωB97M-V": 3.99}, {"member": "fluorinated α-Al₂O₃(0001), with 15.3 F per nm²", "note": "[Al with 1 C₂H₅] → [vacancy] + AlF₂(C₂H₅). Its own record lists a doubt.", "r²SCAN+rVV10": 3.46, "HSE06-D3(BJ)": 3.3, "rev-vdW-DF2": 2.66, "RPBE": 0.74, "ωB97M-V": 3.32}], "agreement": {"margin": 0.03, "all methods but RPBE": {"on_each_member's_sign": {"agree": 3, "disagree": 0}, "on_each_pair's_order": {"agree": 2, "disagree": 1}}, "all methods": {"on_each_member's_sign": {"agree": 3, "disagree": 0}, "on_each_pair's_order": {"agree": 2, "disagree": 1}}, "HSE06-D3(BJ) against r²SCAN+rVV10": {"on_each_member's_sign": {"agree": 3, "disagree": 0}, "on_each_pair's_order": {"agree": 3, "disagree": 0}, "mean_difference": -0.0967, "mean_absolute_difference_as_percent_of_the_mean_size": 2.7, "mean_absolute_difference_in_changes_between_members_as_percent_of_their_mean_size": 17.9}, "rev-vdW-DF2 against r²SCAN+rVV10": {"on_each_member's_sign": {"agree": 3, "disagree": 0}, "on_each_pair's_order": {"agree": 2, "disagree": 1}, "mean_difference": -0.543, "mean_absolute_difference_as_percent_of_the_mean_size": 14.9, "mean_absolute_difference_in_changes_between_members_as_percent_of_their_mean_size": 52.6}, "ωB97M-V against r²SCAN+rVV10": {"on_each_member's_sign": {"agree": 3, "disagree": 0}, "on_each_pair's_order": {"agree": 2, "disagree": 0, "too_close_to_tell": 1}, "mean_difference": -0.1, "mean_absolute_difference_as_percent_of_the_mean_size": 2.7, "mean_absolute_difference_in_changes_between_members_as_percent_of_their_mean_size": 14.1}, "RPBE against r²SCAN+rVV10": {"on_each_member's_sign": {"agree": 3, "disagree": 0}, "on_each_pair's_order": {"agree": 2, "disagree": 1}, "mean_difference": -1.87, "mean_absolute_difference_as_percent_of_the_mean_size": 51.4, "mean_absolute_difference_in_changes_between_members_as_percent_of_their_mean_size": 170.5}}}, {"quantity": "the energy of the whole removal from this site, in eV", "methods_and_checks": ["A model of a step in thermal atomic layer etching. Materials and reagents are varied systematically, so this pair needn't be a known or workable etch. Each value is the energy of its equation's right side less the left, so a large positive one is a very unfavourable step. What isn't in square brackets is a gas. Each gas is the one written molecule, though some would condense or form dimers, as those of Al and Ga do strongly. Plane-wave PAW DFT, with no zero-point terms. Learned potentials proposed the structures, r²SCAN+rVV10 converged them, and any other method is a single point on those. RPBE has no dispersion term, so can put a state that dispersion binds, as it does a large adsorbed molecule, far too high. This sort missed our check against the temperatures at which chlorosilanes and TiCl₄ begin to etch fluoride powders, which tests only an order. Over 17 cases, the energy of an atom's whole removal from one flat face in r²SCAN+rVV10 put 28 of 38 like pairs (74%) in the measured order, where the mark was 75% and chance gives 50%. Those cases rest on seven slabs, and no other ligand or sort of surface was tested. With two or more ligands on the atom, one search alone can miss a far lower form. "], "members": [{"member": "amorphous Al₂O₃ with 7.2 F per nm²", "note": "[surface] + C₂H₆ → [vacancy] + AlF₂(C₂H₅) + HF. The whole face can rebuild to a lower form. Its own record lists a doubt.", "r²SCAN+rVV10": 5.19, "HSE06-D3(BJ)": 4.94, "rev-vdW-DF2": 4.52, "RPBE": 3.5, "ωB97M-V": 4.95}, {"member": "fluorinated α-Al₂O₃(0001), with 10.2 F per nm²", "note": "[surface] + C₂H₆ → [vacancy] + AlF₂(C₂H₅) + HF. It starts from a rebuilt surface, 0.97 eV below the prepared one in r²SCAN+rVV10, in which the Al atom has moved 5.5 Å and has 3 F and 3 O as neighbours. Its own record lists a doubt.", "r²SCAN+rVV10": 6.32, "HSE06-D3(BJ)": 6.02, "rev-vdW-DF2": 5.65, "RPBE": 4.61, "ωB97M-V": 6.1}, {"member": "fluorinated α-Al₂O₃(0001), with 15.3 F per nm²", "note": "[surface] + C₂H₆ → [vacancy] + AlF₂(C₂H₅) + HF. Its own record lists a doubt.", "r²SCAN+rVV10": 6.73, "HSE06-D3(BJ)": 6.33, "rev-vdW-DF2": 5.76, "RPBE": 4.19, "ωB97M-V": 6.46}], "agreement": {"margin": 0.03, "all methods but RPBE": {"on_each_member's_sign": {"agree": 3, "disagree": 0}, "on_each_pair's_order": {"agree": 3, "disagree": 0}}, "all methods": {"on_each_member's_sign": {"agree": 3, "disagree": 0}, "on_each_pair's_order": {"agree": 2, "disagree": 1}}, "HSE06-D3(BJ) against r²SCAN+rVV10": {"on_each_member's_sign": {"agree": 3, "disagree": 0}, "on_each_pair's_order": {"agree": 3, "disagree": 0}, "mean_difference": -0.317, "mean_absolute_difference_as_percent_of_the_mean_size": 5.2, "mean_absolute_difference_in_changes_between_members_as_percent_of_their_mean_size": 9.7}, "rev-vdW-DF2 against r²SCAN+rVV10": {"on_each_member's_sign": {"agree": 3, "disagree": 0}, "on_each_pair's_order": {"agree": 3, "disagree": 0}, "mean_difference": -0.77, "mean_absolute_difference_as_percent_of_the_mean_size": 12.7, "mean_absolute_difference_in_changes_between_members_as_percent_of_their_mean_size": 19.5}, "ωB97M-V against r²SCAN+rVV10": {"on_each_member's_sign": {"agree": 3, "disagree": 0}, "on_each_pair's_order": {"agree": 3, "disagree": 0}, "mean_difference": -0.243, "mean_absolute_difference_as_percent_of_the_mean_size": 4.0, "mean_absolute_difference_in_changes_between_members_as_percent_of_their_mean_size": 3.2}, "RPBE against r²SCAN+rVV10": {"on_each_member's_sign": {"agree": 3, "disagree": 0}, "on_each_pair's_order": {"agree": 2, "disagree": 1}, "mean_difference": -1.98, "mean_absolute_difference_as_percent_of_the_mean_size": 32.6, "mean_absolute_difference_in_changes_between_members_as_percent_of_their_mean_size": 55.2}}}, {"quantity": "the energy to take up the last ligand from another reagent, in eV", "methods_and_checks": ["A model of a step in thermal atomic layer etching. Materials and reagents are varied systematically, so this pair needn't be a known or workable etch. Each value is the energy of its equation's right side less the left, so a large positive one is a very unfavourable step. What isn't in square brackets is a gas. Each gas is the one written molecule, though some would condense or form dimers, as those of Al and Ga do strongly. Plane-wave PAW DFT, with no zero-point terms. Learned potentials proposed the structures, r²SCAN+rVV10 converged them, and any other method is a single point on those. RPBE has no dispersion term, so can put a state that dispersion binds, as it does a large adsorbed molecule, far too high. This sort missed our check against the temperatures at which chlorosilanes and TiCl₄ begin to etch fluoride powders, which tests only an order. Over 17 cases, the energy of an atom's whole removal from one flat face in r²SCAN+rVV10 put 28 of 38 like pairs (74%) in the measured order, where the mark was 75% and chance gives 50%. Those cases rest on seven slabs, and no other ligand or sort of surface was tested. With two or more ligands on the atom, one search alone can miss a far lower form. "], "members": [{"member": "amorphous Al₂O₃ with 7.2 F per nm²", "note": "[surface] + Zn(C₂H₅)₂ → [Al with 1 C₂H₅] + ZnF(C₂H₅). With 1 C₂H₅, the Al atom has moved 2.9 Å from its site. The whole face can rebuild to a lower form. Its own record lists a doubt.", "r²SCAN+rVV10": 0.54, "HSE06-D3(BJ)": 0.49, "rev-vdW-DF2": 0.31, "RPBE": 0.26, "ωB97M-V": 0.38}, {"member": "fluorinated α-Al₂O₃(0001), with 10.2 F per nm²", "note": "[surface] + Zn(C₂H₅)₂ → [Al with 1 C₂H₅] + ZnF(C₂H₅). It starts from a rebuilt surface, 0.97 eV below the prepared one in r²SCAN+rVV10, in which the Al atom has moved 5.5 Å and has 3 F and 3 O as neighbours. With 1 C₂H₅, 1 of the surface's own F has gone to a new site, and that state's energy includes this, on which the methods can differ much. By a learned potential, the surface with 1 C₂H₅ on its Al atom and 1 F fewer is metastable by about 0.2 eV. Its own record lists a doubt.", "r²SCAN+rVV10": 0.89, "HSE06-D3(BJ)": 0.7, "rev-vdW-DF2": 0.7, "RPBE": 0.71, "ωB97M-V": 0.84}, {"member": "fluorinated α-Al₂O₃(0001), with 15.3 F per nm²", "note": "[surface] + Zn(C₂H₅)₂ → [Al with 1 C₂H₅] + ZnF(C₂H₅). Its own record lists a doubt.", "r²SCAN+rVV10": 1.95, "HSE06-D3(BJ)": 1.82, "rev-vdW-DF2": 1.84, "RPBE": 2.17, "ωB97M-V": 1.88}], "agreement": {"margin": 0.03, "all methods but RPBE": {"on_each_member's_sign": {"agree": 3, "disagree": 0}, "on_each_pair's_order": {"agree": 3, "disagree": 0}}, "all methods": {"on_each_member's_sign": {"agree": 3, "disagree": 0}, "on_each_pair's_order": {"agree": 3, "disagree": 0}}, "HSE06-D3(BJ) against r²SCAN+rVV10": {"on_each_member's_sign": {"agree": 3, "disagree": 0}, "on_each_pair's_order": {"agree": 3, "disagree": 0}, "mean_difference": -0.123, "mean_absolute_difference_as_percent_of_the_mean_size": 10.9, "mean_absolute_difference_in_changes_between_members_as_percent_of_their_mean_size": 9.9}, "rev-vdW-DF2 against r²SCAN+rVV10": {"on_each_member's_sign": {"agree": 3, "disagree": 0}, "on_each_pair's_order": {"agree": 3, "disagree": 0}, "mean_difference": -0.177, "mean_absolute_difference_as_percent_of_the_mean_size": 15.7, "mean_absolute_difference_in_changes_between_members_as_percent_of_their_mean_size": 8.5}, "ωB97M-V against r²SCAN+rVV10": {"on_each_member's_sign": {"agree": 3, "disagree": 0}, "on_each_pair's_order": {"agree": 3, "disagree": 0}, "mean_difference": -0.0933, "mean_absolute_difference_as_percent_of_the_mean_size": 8.3, "mean_absolute_difference_in_changes_between_members_as_percent_of_their_mean_size": 7.8}, "RPBE against r²SCAN+rVV10": {"on_each_member's_sign": {"agree": 3, "disagree": 0}, "on_each_pair's_order": {"agree": 3, "disagree": 0}, "mean_difference": -0.08, "mean_absolute_difference_as_percent_of_the_mean_size": 20.1, "mean_absolute_difference_in_changes_between_members_as_percent_of_their_mean_size": 35.5}}}, {"quantity": "the energy of the whole removal from this site by that reagent, in eV", "methods_and_checks": ["A model of a step in thermal atomic layer etching. Materials and reagents are varied systematically, so this pair needn't be a known or workable etch. Each value is the energy of its equation's right side less the left, so a large positive one is a very unfavourable step. What isn't in square brackets is a gas. Each gas is the one written molecule, though some would condense or form dimers, as those of Al and Ga do strongly. Plane-wave PAW DFT, with no zero-point terms. Learned potentials proposed the structures, r²SCAN+rVV10 converged them, and any other method is a single point on those. RPBE has no dispersion term, so can put a state that dispersion binds, as it does a large adsorbed molecule, far too high. This sort missed our check against the temperatures at which chlorosilanes and TiCl₄ begin to etch fluoride powders, which tests only an order. Over 17 cases, the energy of an atom's whole removal from one flat face in r²SCAN+rVV10 put 28 of 38 like pairs (74%) in the measured order, where the mark was 75% and chance gives 50%. Those cases rest on seven slabs, and no other ligand or sort of surface was tested. With two or more ligands on the atom, one search alone can miss a far lower form. "], "members": [{"member": "amorphous Al₂O₃ with 7.2 F per nm²", "note": "[surface] + Zn(C₂H₅)₂ → [vacancy] + AlF₂(C₂H₅) + ZnF(C₂H₅). The whole face can rebuild to a lower form. Its own record lists a doubt.", "r²SCAN+rVV10": 3.87, "HSE06-D3(BJ)": 3.73, "rev-vdW-DF2": 3.25, "RPBE": 2.22, "ωB97M-V": 3.69}, {"member": "fluorinated α-Al₂O₃(0001), with 10.2 F per nm²", "note": "[surface] + Zn(C₂H₅)₂ → [vacancy] + AlF₂(C₂H₅) + ZnF(C₂H₅). It starts from a rebuilt surface, 0.97 eV below the prepared one in r²SCAN+rVV10, in which the Al atom has moved 5.5 Å and has 3 F and 3 O as neighbours. Its own record lists a doubt.", "r²SCAN+rVV10": 5.01, "HSE06-D3(BJ)": 4.8, "rev-vdW-DF2": 4.38, "RPBE": 3.32, "ωB97M-V": 4.83}, {"member": "fluorinated α-Al₂O₃(0001), with 15.3 F per nm²", "note": "[surface] + Zn(C₂H₅)₂ → [vacancy] + AlF₂(C₂H₅) + ZnF(C₂H₅). Its own record lists a doubt.", "r²SCAN+rVV10": 5.41, "HSE06-D3(BJ)": 5.12, "rev-vdW-DF2": 4.5, "RPBE": 2.91, "ωB97M-V": 5.2}], "agreement": {"margin": 0.03, "all methods but RPBE": {"on_each_member's_sign": {"agree": 3, "disagree": 0}, "on_each_pair's_order": {"agree": 3, "disagree": 0}}, "all methods": {"on_each_member's_sign": {"agree": 3, "disagree": 0}, "on_each_pair's_order": {"agree": 2, "disagree": 1}}, "HSE06-D3(BJ) against r²SCAN+rVV10": {"on_each_member's_sign": {"agree": 3, "disagree": 0}, "on_each_pair's_order": {"agree": 3, "disagree": 0}, "mean_difference": -0.213, "mean_absolute_difference_as_percent_of_the_mean_size": 4.5, "mean_absolute_difference_in_changes_between_members_as_percent_of_their_mean_size": 9.7}, "rev-vdW-DF2 against r²SCAN+rVV10": {"on_each_member's_sign": {"agree": 3, "disagree": 0}, "on_each_pair's_order": {"agree": 3, "disagree": 0}, "mean_difference": -0.72, "mean_absolute_difference_as_percent_of_the_mean_size": 15.1, "mean_absolute_difference_in_changes_between_members_as_percent_of_their_mean_size": 18.8}, "ωB97M-V against r²SCAN+rVV10": {"on_each_member's_sign": {"agree": 3, "disagree": 0}, "on_each_pair's_order": {"agree": 3, "disagree": 0}, "mean_difference": -0.19, "mean_absolute_difference_as_percent_of_the_mean_size": 4.0, "mean_absolute_difference_in_changes_between_members_as_percent_of_their_mean_size": 1.9}, "RPBE against r²SCAN+rVV10": {"on_each_member's_sign": {"agree": 3, "disagree": 0}, "on_each_pair's_order": {"agree": 2, "disagree": 1}, "mean_difference": -1.95, "mean_absolute_difference_as_percent_of_the_mean_size": 40.9, "mean_absolute_difference_in_changes_between_members_as_percent_of_their_mean_size": 55.2}}}]}